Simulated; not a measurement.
{"formula": "RbKAl2Sn2", "space_group": "P4mm", "property": "Mössbauer parameters", "of": {"nucleus": "119Sn"}, "method": {"name": "r²SCAN", "program": "dft", "known_error": "In our tests its isomer shifts missed 27 measured ones by 0.12 mm/s on average, and its splittings were typically a quarter off, and too large for tin(II)."}, "notes": ["The parameters are for atoms at rest. Velocities are for the γ ray of 23.87 keV. The splitting has the sign of eQVzz, for the excited level's tabulated quadrupole moment Q of −132 mb (Stone, IAEA, INDC(NDS)-0833, 2021). A site's number counts its element's sites in the structure's order.", "The isomer shift is against CaSnO₃ or SnO₂, from the density at the nucleus by a straight line that is fitted to the measured shifts of 27 sites. How well it ranks similar crystals hasn't been tested.", "Spin–orbit coupling is left out, which can move the gradients at and beside Sn. In our tests it moved some heavy elements' by next to nothing, and Bi's in Bi₂Se₃ by over half."], "values": {"sites": {"Sn1": {"isomer_shift_mm_per_s": 2.04, "quadrupole_splitting_mm_per_s": 0.62, "Vzz_1e21_V_per_m2": -7.46, "asymmetry": 0, "Vzz_axis": "along c"}, "Sn2": {"isomer_shift_mm_per_s": 2.07, "quadrupole_splitting_mm_per_s": 0.59, "Vzz_1e21_V_per_m2": -7.12, "asymmetry": 0, "Vzz_axis": "along c"}}, "mean_isomer_shift_mm_per_s": 2.05}, "structure": {"cell": {"a": 4.616, "c": 8.834}, "sites": [["Rb", "1a", 0, 0, 0], ["K", "1b", 0.5, 0.5, 0.3131], ["Al", "2c", 0.5, 0, 0.6444], ["Sn", "1a", 0, 0, 0.4555], ["Sn", "1b", 0.5, 0.5, 0.8315]], "relaxed_in": "r²SCAN", "starting_structure": "a calculated one from the Open Quantum Materials Database"}, "ground_state": {"method": "r²SCAN", "program": "dft", "energy_above_hull_meV_per_atom": 33, "magnetic_order": "none"}, "notes_on_the_results": {"notes": ["By Löwdin's projections, Sn1's valence shell holds 1.44 s and 3.22 p electrons, of which the p orbital along the axis of Vzz holds 1.23 electrons, and the two across it 0.99 each on average; Sn2's valence shell holds 1.45 s and 3.19 p electrons, of which the p orbital along the axis of Vzz holds 1.23 electrons, and the two across it 0.98 each on average. These counts move charge from anions to cations, so they compare only between sites with like neighbours, and to about 0.03 electron. In our tests such counts followed large changes of a gradient, but not always those of about 10%. In a few test crystals an s electron was worth about +3.6 mm/s of shift, and a p electron −0.4."]}, "run_times": {"this_property": ["r²SCAN single point with electric field gradients (6 atoms, 2,028 k-points): 11 s on 16 vCPUs (Intel Xeon).", "r²SCAN single point with electric field gradients (6 atoms, 980 k-points): 36 s on 4 vCPUs (Intel Xeon).", "r²SCAN single point (6 atoms, 486 k-points): 26 s on 4 vCPUs (Intel Xeon).", "Together these used 7.1 vCPU-minutes."]}}